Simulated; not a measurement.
{"formula": "Mg2IrAl", "space_group": "P6_3/mmc", "property": "orbital make-up of the electronic states", "method": {"name": "r²SCAN, with Löwdin's projections of the states", "program": "our DFT code", "known_error": "In our tests on 61 crystals, our DFT code and VASP agreed within 0.05 eV on a centre and 1 point on a share nine times in ten, but another choice of orbitals often changes a share by 10 to 60% of itself, and typically moves a centre by 0.1 eV, or by 0.3 for an early metal's d and 0.7 for a metal's p."}, "notes": ["Our DFT code projects the states on free atoms' orbitals, made orthogonal by Löwdin's method, and our own script averages over energy, so counts and shares are approximate.", "A shell's centre is the mean energy of the middle 80% of its filled states, over all its element's atoms, and its marks are the means around their 10% and 90% points. Its count includes its share of the bonds, so a formally empty shell has one too.", "Energies are from the Fermi level, and states are counted down to −12 eV, or −17 for Al 3p. A shell may have gaps between its marks, so its centre is a mean and needn't be a level. Weight in a distant band can pull a mark far out, and the centre too.", "Densities of states are of both spins, and are converged to about 5%, except beside narrow peaks and in dips. Those at the Fermi level are averaged over about 0.1 eV, so beside a steep edge they take in its tail.", "The rest of the states lies in shells that aren't named, such as most elements' outer s, or in no orbital, as between the atoms. Most metals' empty p shells aren't projected on, so their neighbours' counts and shares take in part of that weight.", "These states are calculated without spin–orbit coupling, which would split Ir 5d."], "values": {"filled_shells": {"Ir 5d": {"electrons_per_atom": 8.5, "centre_eV": -2.69, "lower_mark_eV": -4.1, "upper_mark_eV": -1.5}, "Al 3p": {"electrons_per_atom": 2.7, "centre_eV": -3.17, "lower_mark_eV": -5.8, "upper_mark_eV": -0.4}}, "states_at_the_fermi_level_per_eV_per_atom": 0.58, "mean_states_per_eV_per_atom_in_ranges_from_the_fermi_level": {"−1.5 to 0 eV": 0.4, "−0.3 to 0 eV": 0.49, "0 to 0.3 eV": 0.53, "0 to 1.5 eV": 0.26}, "shares_at_the_fermi_level_percent": {"Al 3p": 38, "Ir 5d": 23, "the rest": 39}, "states_at_the_fermi_level_per_eV_per_atom_of_its_element": {"Ir 5d": 0.53, "Al 3p": 0.89}}, "structure": {"cell": {"a": 4.328, "c": 8.575}, "sites": [["Mg", "4f", "1/3", "2/3", 0.5804], ["Ir", "2c", "1/3", "2/3", 0.25], ["Al", "2b", 0, 0, 0.25]], "relaxed_in": "r²SCAN", "starting_structure": "a calculated one from the Alexandria database"}, "ground_state": {"method": "r²SCAN", "program": "our DFT code", "energy_above_hull_meV_per_atom": 0, "magnetic_order": "none"}, "notes_on_the_results": {"notes": ["Within 1.5 eV of the Fermi level the density of states, per eV and atom and averaged over about 0.1 eV, is highest (0.59) at +0.05 eV. It stays above half of that from −1.33 to +0.47 eV. Within 1.5 eV of the Fermi level it is lowest (0.14) at +1.20 eV."]}, "run_times": {"this_property": ["Our DFT code, r²SCAN single point with density of states (8 atoms, 400 k-points, 2,592-point k-mesh for the density of states): 22 s on 4 vCPUs (AMD EPYC)."]}}